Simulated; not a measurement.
{"formula": "Hf2Mn2In", "space_group": "Cmmm", "property": "Bader charges", "method": {"name": "r²SCAN, with Bader's analysis of the density", "program": "our DFT code", "known_error": "In our tests on over 100 crystals, our DFT code's and VASP's mean charges of an element differed by 0.01 e in the median, and by about 0.3 e at most, in perchlorates, where our DFT code's match a calculation with all the electrons."}, "notes": ["A Bader charge is not an oxidation state: in a salt it's usually smaller, and in an alloy it also counts how the atoms share the space.", "Our own script averages the atoms' charges, and gives any maximum of the density on a bond between two like atoms of a non-metal or metalloid to those atoms.", "Electrons between the atoms, as in an electride, count as an atom's unless the density has a maximum there.", "The values leave out spin–orbit coupling.", "The remaining notes are on the crystal's structure and ground state.", "r²SCAN can give a metal moments that are too large, or that the real one lacks, and can choose the wrong order.", "r²SCAN's large moments on Mn made several metals' volumes over 5% too large in our tests."], "caution": "The crystal's structure or ground state is in some doubt; see the notes after the results.", "structure": {"cell": {"a": 4.398, "b": 13.776, "c": 3.134}, "sites": [["Hf", "4i", 0, 0.1305, 0], ["Mn", "4j", 0, 0.3016, 0.5], ["In", "2c", 0.5, 0, 0.5]], "relaxed_in": "r²SCAN", "starting_structure": "a calculated one from the Alexandria database"}, "values": {"mean_charges_e": {"Hf": 1.07, "Mn": -0.68, "In": -0.77}, "mean_basin_volumes_Å3": {"Hf": 17.4, "Mn": 17.3, "In": 25.4}}, "ground_state": {"method": "r²SCAN", "program": "our DFT code", "energy_above_hull_meV_per_atom": 133, "magnetic_order": "antiferromagnetic"}, "notes_on_the_results": {"notes": ["The remaining notes are on the crystal's structure and ground state.", "The crystal's relaxation moved far from the starting structure.", "Another structure of this formula, one built by analogy with a form of Hf₂Ni₂In, in space group P4/mbm, lies 62 meV per atom below the crystal."]}, "run_times": {"this_property": ["Our DFT code, r²SCAN single point with Bader charges (10 atoms, 468 k-points, spin-polarised): 32 s on 16 vCPUs (AMD EPYC)."]}}